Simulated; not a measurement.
{"formula": "Pd6PtAg", "space_group": "P4/mmm", "property": "optical response and colour of a metal", "method": {"name": "r²SCAN", "program": "dft", "known_error": "In our tests on 21 metals, its reflectance near 633 nm missed the measured one by 4 percentage points in the median, but by 19 to 28 in copper, TiN and AuAl₂, and in an earlier test by 38 in VN."}, "notes": ["The spectrum is that of independent particles, without local fields or spin–orbit coupling. The free electrons' damping isn't calculated, but taken as 0.1 eV. The transitions between bands are smeared by 0.1 eV, and their lifetimes, which would smooth peaks and dips, are left out.", "A reflectance is a flat surface's at normal incidence, and the colour is that of its mirror reflection in daylight. They and ε are means over polarisations. The film is free-standing and has that mean ε, and the sunlight is AM1.5G. The sphere is far smaller than the wavelength, and a value for a range is a mean over photon energy.", "These are the figures of the magnetic order that is given, and can change much with that order. The plasma energy and colour can be far off if the moments are false.", "The lowest plasmon is taken as the first energy at which ε₁ rises through zero with an ε₂ under 2, or under 5 if that zero is sharp. The strongest peak of energy loss can lie far higher. Over 8 eV ε₁ often grazes zero, so the plasmon can be many eV wide, and another zero could have counted. Its energy hasn't been tested against measurement.", "The remaining notes are on the crystal's structure and ground state.", "The magnetic orders were compared without spin–orbit coupling, which is strong on Pt, and can change which is lowest."], "caution": "The crystal's structure or ground state is in some doubt; see the notes after the results.", "values": {"unscreened_plasma_energy_of_free_electrons_eV": 5.05, "least_unscreened_plasma_energy_over_polarisations_eV": 4.4, "polarisation_of_plasmon_and_onset": "across c", "lowest_plasmon_eV": 23.56, "interband_onset_eV": null, "reflectance_percent": {"450 nm": 65, "550 nm": 68, "633 nm": 71, "650 nm": 72}, "permittivity_at_633_nm": {"ε1": -15, "ε2": 19}, "interband_ε2": {"0.5 eV": 131, "0.75 eV": 77, "1 eV": 49, "1.25 eV": 36, "1.5 eV": 30, "2 eV": 18, "3 eV": 10, "5 eV": 4.8}, "plasmonic_quality_−ε1/ε2_at_633_nm": 0.81, "colour_CIELAB": {"L*": 86, "a*": 1, "b*": 3, "C*": 3}, "sunlight_absorbed_by_an_opaque_piece_percent": 27, "daylight_through_a_10_nm_film_percent": 23, "width_of_hyperbolic_range_eV": 0.0, "absorption_of_a_small_sphere_in_water_um2_per_um3": {"400 to 700 nm": 16, "700 to 1350 nm": 3.0}, "mean_interband_ε2_from_800_to_2500_nm": 58}, "structure": {"cell": {"a": 3.931, "c": 7.894}, "sites": [["Pd", "1a", 0, 0, 0], ["Pd", "1b", 0, 0, 0.5], ["Pd", "4i", 0, 0.5, 0.2461], ["Pt", "1c", 0.5, 0.5, 0], ["Ag", "1d", 0.5, 0.5, 0.5]], "relaxed_in": "r²SCAN", "starting_structure": "a calculated one from the Alexandria database"}, "ground_state": {"method": "r²SCAN", "program": "dft", "energy_above_hull_meV_per_atom": 18, "magnetic_order": "ferromagnetic"}, "notes_on_the_results": {"notes": ["The free electrons' plasma energy is 5.05 eV (5.4 across c and 4.4 along c). The plasmon is given for light polarised across c, where the crystal conducts best. That polarisation's ε₁ first rises through zero at 7.49 eV, but with an ε₂ of 2.0 that is too damped to count as a plasmon. With such a loss a zero counts only if its width is under a fifth of its energy, and this one's width is 3.52 eV. The lowest zero that is sharp, or has little loss, is the plasmon at 23.56 eV. By axis, the lowest plasmons are: none under 8 eV (a zero at 7.49 eV is too damped) across c and 7.45 eV along c.", "For light polarised across c, the ε₂ of the transitions between bands is already over 1 at 0.3 eV, the lowest energy that is looked at, so no onset is given. A clear window, in which it stays under 1 just above the plasmon, is looked for only where the plasmon lies under 5 eV.", "The absorption of a small sphere of it in water has no strong, clear peak between 0.5 and 5 eV, but rises to 106 μm² per μm³ by 5 eV. The sphere's plasmon needs ε₁ near −3.5 and a small ε₂.", "The remaining notes are on the crystal's structure and ground state.", "The crystal lies 18 meV per atom above another structure of this formula, one built by analogy with a form of Pd₆PtCu, in space group Fm-3m.", "DFT often gives a metal weak moments that the real one lacks, so this one's may not be real."]}, "run_times": {"this_property": ["r²SCAN single point with independent-particle optics (8 atoms, 810 k-points, 405-point k-mesh for the optics, 148 bands, k·p interpolation between the k-points, spin-polarised): 2.5 min on 4 vCPUs (Intel Xeon)."]}}